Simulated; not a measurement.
{"formula": "YRuSn3", "space_group": "I4mm", "property": "Mössbauer parameters", "of": {"nucleus": "119Sn"}, "method": {"name": "r²SCAN", "program": "dft", "known_error": "In our tests its isomer shifts missed 27 measured ones by 0.12 mm/s on average, and its splittings were typically a quarter off, and too large for tin(II)."}, "notes": ["The parameters are for atoms at rest. Velocities are for the γ ray of 23.87 keV. The splitting has the sign of eQVzz, for the excited level's tabulated quadrupole moment Q of −132 mb (Stone, IAEA, INDC(NDS)-0833, 2021). A site's number counts its element's sites in the structure's order.", "The isomer shift is against CaSnO₃ or SnO₂, from the density at the nucleus by a straight line that is fitted to the measured shifts of 27 sites. How well it ranks similar crystals hasn't been tested.", "Spin–orbit coupling is left out, which can move the gradients at and beside Sn. In our tests it moved some heavy elements' by next to nothing, and Bi's in Bi₂Se₃ by over half."], "values": {"sites": {"Sn1": {"isomer_shift_mm_per_s": 2.02, "quadrupole_splitting_mm_per_s": 1.41, "Vzz_1e21_V_per_m2": -17.0, "asymmetry": 0, "Vzz_axis": "along c (towards a neighbouring Ru)"}, "Sn2": {"isomer_shift_mm_per_s": 1.99, "quadrupole_splitting_mm_per_s": -2.42, "Vzz_1e21_V_per_m2": 26.9, "asymmetry": 0.73, "Vzz_axis": "at right angles to c"}}, "mean_isomer_shift_mm_per_s": 2.0}, "structure": {"cell": {"a": 4.692, "c": 11.026}, "sites": [["Y", "2a", 0, 0, 0], ["Ru", "2a", 0, 0, 0.3308], ["Sn", "2a", 0, 0, 0.5562], ["Sn", "4b", 0, 0.5, 0.2371]], "relaxed_in": "r²SCAN", "starting_structure": "a guess, made by putting other elements into a known structure and scaling its cell"}, "ground_state": {"method": "r²SCAN", "program": "dft", "energy_above_hull_meV_per_atom": 172, "magnetic_order": "none"}, "notes_on_the_results": {"notes": ["By Löwdin's projections, Sn1's valence shell holds 1.41 s and 2.83 p electrons, of which the p orbital along the axis of Vzz holds 0.97 electrons, and the two across it 0.93 each on average; Sn2's valence shell holds 1.39 s and 2.62 p electrons, of which the p orbital along the axis of Vzz holds 0.71 electrons, and the two across it 0.96 each on average. These counts move charge from anions to cations, so they compare only between sites with like neighbours, and to about 0.03 electron. In our tests such counts followed large changes of a gradient, but not always those of about 10%. In a few test crystals an s electron was worth about +3.6 mm/s of shift, and a p electron −0.4.", "The remaining notes are on the crystal's structure and ground state.", "Another structure of this formula, one built by analogy with a form of SmRuSn₃, in space group Pm-3n, lies 135 meV per atom below the crystal."]}, "run_times": {"this_property": ["r²SCAN single point with electric field gradients (5 atoms, 3,888 k-points): 11 s on 16 vCPUs (AMD EPYC).", "r²SCAN single point with electric field gradients (5 atoms, 1,600 k-points): 39 s on 4 vCPUs (Intel Xeon).", "r²SCAN single point (5 atoms, 864 k-points): 50 s on 4 vCPUs (Intel Xeon).", "Together these used 8.9 vCPU-minutes."]}}